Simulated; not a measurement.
{"formula": "Ag2Mn2GeS6", "space_group": "C2/m", "property": "magnetic ground state among collinear orders", "method": {"name": "r²SCAN", "program": "dft", "known_error": "On insulators without a U in our tests, it told rightly whether a magnet has a net moment or is an antiferromagnet in 124 of 135, missed measured ordered moments by 0.4 μB on average, and gave an order to 9 of 22 that really have none. Its competing phases and elements may have used one too. Put on one zero, their energies agreed within 0.13 meV per atom in nine of ten, but about one magnetic run in fifty ended in another state."}, "notes": ["The moments are spins alone, and a site's is that within a sphere whose radius is about 0.4 of its atom's shortest bond.", "A label such as S2 counts that element's sites, in the structure's order."], "caution": "Some of these results are doubtful; see the notes after them.", "structure": {"cell": {"a": 6.373, "b": 10.261, "c": 6.699, "beta": 101.33}, "sites": [["Ag", "4g", 0, 0.1573, 0], ["Mn", "4h", 0, 0.3362, 0.5], ["Ge", "2c", 0, 0, 0.5], ["S", "4i", 0.7068, 0, 0.6958], ["S", "8j", -0.184, 0.1676, 0.2897]], "relaxed_in": "r²SCAN", "starting_structure": "a calculated one from the Alexandria database"}, "values": {"magnetic_order": "antiferromagnetic", "kind_of_order_is_decided_in_this_method": true, "net_moment_μB_per_formula_unit": 0.0, "site_moments_μB": {"Mn": [3.66, -3.66], "S2": [0.05, -0.05, 0.03, -0.03]}, "list_of_orders": [{"order": "the ground state's order (spins opposed in all of the Mn–Mn pairs at 3.45 Å, half at 3.61 Å and all at 6.67 Å)", "energy_meV_per_magnetic_atom": -20}, {"order": "spins opposed in none of the Mn–Mn pairs at 3.45 Å, all at 3.61 Å and none at 6.67 Å", "energy_meV_per_magnetic_atom": -15.1}, {"order": "spins opposed in all of the Mn–Mn pairs at 3.45 Å, half at 3.61 Å and none at 6.67 Å", "energy_meV_per_magnetic_atom": -12.4}, {"order": "spins opposed in none of the Mn–Mn pairs at 3.45 Å, all at 3.61 Å and all at 6.67 Å", "energy_meV_per_magnetic_atom": -10.5}, {"order": "parallel spins", "energy_meV_per_magnetic_atom": 0}]}, "ground_state": {"method": "r²SCAN", "program": "dft", "energy_above_hull_meV_per_atom": 61}, "notes_on_the_results": {"notes": ["By their coarse meshes of k-points, the list's energies can be several meV off.", "The crystal's relaxation moved far from the starting structure.", "Spins are opposed in all of the Mn–Mn pairs at 3.36 Å and in half at 3.64 Å. The spins form (1 1 −1) layers 1.5 to 3.0 Å apart, two up and two down.", "This is the lowest state found from 17 collinear starts. The list's distances and energies, per Mn, are from rougher runs with fewer k-points, on the structure relaxed from parallel spins. With the two compared states relaxed and with the full k-points, this state lies 26 meV per Mn below parallel spins. The list leaves out further states, from +6.9 up. In the list, the states at −10.5 and 0 are metals.", "Without a U, the gap in r²SCAN of a compound with moments on an open d shell can be several times too narrow."]}}